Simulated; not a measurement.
{"film": "amorphous In–Sc oxide (In:Sc = 5:1)", "atoms_in_a_cell": {"In": 50, "Sc": 10, "O": 90}, "method": "Plane-wave PAW calculations in our DFT code, on periodic amorphous cells of 52 to 72 metal atoms, which a learned potential quenched and r²SCAN relaxed. The other methods are single points there, and the nuclei are at rest. DD-PBE0 has 1/ε∞ of exact exchange, and HISS is a double range-separated hybrid. DD-RSH-CAM has Thomas and Fermi's range here, counting any filled outer d shells, which isn't fitted to ε(q) as the published method's is. In the gaps that share is 0.246 and that range 1.26 Å⁻¹, while for ε∞ DD-PBE0's share is 1.11 over r²SCAN's ε∞ of the cell. The structures are from the one k-point (¼, ¼, ¼), and the levels and masses from a 2×2×2 mesh that includes Γ. Permittivities are by perturbation theory, with the field on a shifted 2×2×2 mesh in r²SCAN, and at that one k-point in DD-PBE0, which lowered a hybrid's ε∞ by 1% in a cell of InGaZnO₄. The middle of the smooth cutoff is at 540 eV, or 510 in the hybrids and 570 in TASK, and the ageing's trials were at 330.", "film's_making": "The film is modelled by 6 cubic and periodic cells of 150 atoms, with no surface and no hydrogen of their own. They're fully oxidised (In at +3, Sc at +3), so no cation dopes them, and they have no carriers. A learned potential cooled each from a melt, at 30 K/ps from 1,900 to 700 K, at no pressure. Its cations began mixed at random, and cells so small can't show whether they would separate. 2 more of this film's cells were dropped for beginning to crystallise. r²SCAN relaxed the cells to zero pressure, though a cube keeps a shear stress, mostly of 1 to 2 GPa, and aged them: it put a vacancy (neutral, and +2) or a proton at each O, or a hydride beside each metal atom, relaxed, undid that and relaxed again, and kept forms that were over 0.04 eV lower with no O–O or metal–metal bond. A wider search can still find lower ones. A sputtered or ALD film isn't made so, and its structure may differ.", "definitions": "The gap is from the highest filled level to the lowest empty one. The former is a localised tail state, so it isn't a Tauc gap. An edge's zero is the electrostatic potential within 0.5 Å of the O nuclei, less the free atom's, as a mean. It depends on the PAW datasets, so only changes between films in one method mean anything. Those aren't band offsets, since the zero moves with O's neighbours, as a core level does. The mass is the mean of three at the conduction band's minimum, with no carriers. The ions' part is harmonic and at fixed strain, and one soft mode can raise it greatly, so a film's is its cells' median. A metal atom is bonded to each O within 2.65 Å for In and 2.7 Å for Sc. The number of atoms that a state is spread over is the inverse of the sum of their shares' squares. Bragg strength is the mean of the three largest |⟨exp(ik·r)⟩|², and crystal-like atoms are counted by Steinhardt's q₆, each for the more ordered of the cations and the anions. A cell that passed 0.35 or 25% was dropped.", "known_errors": "The following tests are of the same methods in amorphous In–Ga–Zn oxides, and not in this film. In one cell of InGaZnO₄, Γ alone gave gaps within 0.05 eV (1.1%) of this mesh's in r²SCAN, TASK, HSE06, PBE0, DD-RSH-CAM and G₀W₀, and finer meshes raised r²SCAN's ε∞ by 0.4%. G₀W₀'s gap there, at Γ, was 21% wider from HSE06 than from r²SCAN. Before any ageing, eight cells of InGaZnO₄ that were three times as large had mean gaps at Γ 11 ± 4% narrower in r²SCAN and 7 ± 2% in HSE06 than eight of 168 atoms (with standard errors). So the gap isn't converged in size, probably since a larger cell holds a deeper tail state. In r²SCAN those cells were 1.3 ± 0.8% denser, and their mean bonds 0.1 to 0.2% longer. For ten cells drawn at random across the films, r²SCAN in VASP (at 600 eV, with its own PAW datasets) gave gaps at Γ 1.2 to 2.7% narrower than our DFT code's, and pressures of 0.8 to 1.1 GPa, which our DFT code's stiffnesses turn into 0.8 to 1.2% more volume. With harder datasets, at 750 eV and Γ alone, one of them had −0.6 GPa.", "lab_check": "Measured amorphous oxides with Sn, Si or Mg were compared with the nearest of our films, or with a mean of two. Films with W, Al, Hf or any other added cation weren't checked, nor were any masses, edges or permittivities. Four densities, of In–Si and In–Sn oxides, were 7.2% off in r²SCAN (root mean square), and their changes by 60% of the measured ones, which misses our bars of 5 and 50%. In–Si's three were 5 to 9% too high and In–Sn's 4% too low, but they were measured in different ways. With no bar set, ours were 16 and 21% denser than an ALD Sn–Zn oxide and SnO₂ from solution. The peaks of nine In–O, Sn–O and Zn–O bond lengths were 0.8% off (root mean square), within our bar of 2%. Against six measured gaps of oxides with Sn or Mg, HSE06's were 17 to 45% too narrow (31% on average), which misses our bar of 15%, r²SCAN's 63% and TASK's 36%, while DD-RSH-CAM's were on average 18% too wide. HISS's and DD-PBE0's were 12 and 15% off, either way (root mean squares). No method gave the changes from film to film better than guessing none, though the papers' ways of reading a gap differ by about as much as their films do. A measured gap is an extrapolated onset, which leaves out the tail states that set these.", "cell": 1, "structure_in_r²SCAN": {"cube's_side_Å": 12.4882, "positions_Å": ["In 5.378 1.193 3.799", "In 6.079 4.178 2.628", "In 5.239 11.403 10.860", "In 10.912 1.516 1.946", "In 4.187 1.583 0.169", "In 7.291 1.147 1.135", "In 2.895 11.597 2.630", "In 9.317 2.442 11.447", "In 12.040 10.797 1.811", "In 1.447 9.479 4.432", "In 1.124 0.830 0.338", "In 11.861 5.021 12.304", "In 10.677 8.317 11.889", "In 4.117 7.835 3.229", "In 11.950 5.579 8.907", "In 8.878 2.287 4.592", "In 6.628 8.506 10.011", "In 2.431 0.606 9.510", "In 8.805 5.815 10.535", "In 0.558 10.863 7.677", "In 2.529 0.618 6.297", "In 7.017 4.463 5.607", "In 8.204 12.382 9.601", "In 4.098 8.050 12.327", "In 5.285 10.571 4.695", "In 10.427 7.915 2.522", "In 3.668 10.309 7.945", "In 3.368 6.949 9.103", "In 9.772 9.588 9.122", "In 0.674 8.348 9.848", "In 5.994 1.072 7.298", "In 5.705 4.892 11.909", "In 8.572 11.715 3.627", "In 7.391 10.329 7.060", "In 2.092 10.614 11.519", "In 5.324 7.675 6.617", "In 9.996 12.299 7.071", "In 7.188 7.542 0.834", "In 6.357 2.437 10.159", "In 1.941 1.958 3.444", "In 11.835 0.101 4.548", "In 12.248 2.112 8.899", "In 0.881 7.752 1.079", "In 7.818 8.164 4.523", "In 10.289 5.880 5.088", "In 9.053 3.282 7.820", "In 12.370 4.624 2.975", "In 2.928 5.230 1.752", "In 3.714 4.437 5.037", "In 9.226 4.417 1.685", "Sc 11.169 12.253 10.959", "Sc 5.852 10.606 1.184", "Sc 11.780 3.135 5.851", "Sc 2.535 3.939 10.943", "Sc 2.327 3.856 7.757", "Sc 8.822 10.731 0.071", "Sc 5.699 4.913 8.425", "Sc 1.766 7.138 6.343", "Sc 10.989 8.879 6.314", "Sc 8.589 6.709 7.463", "O 9.719 4.532 12.005", "O 8.026 3.966 3.437", "O 10.912 2.390 3.957", "O 3.577 4.866 9.160", "O 7.006 5.289 1.080", "O 7.808 11.437 1.659", "O 0.589 4.754 10.688", "O 5.475 2.313 1.839", "O 8.301 7.911 2.514", "O 10.246 10.175 11.070", "O 7.610 4.959 7.665", "O 11.798 9.352 8.488", "O 5.634 8.237 4.586", "O 10.420 5.752 2.957", "O 9.988 4.828 9.055", "O 3.089 2.686 6.379", "O 2.897 7.492 1.478", "O 5.476 8.553 1.642", "O 7.818 12.377 7.475", "O 0.504 9.076 11.904", "O 8.510 7.607 9.303", "O 3.276 0.635 4.285", "O 7.501 10.320 4.740", "O 0.422 1.375 2.254", "O 0.173 3.865 7.705", "O 2.653 7.797 10.808", "O 0.934 5.564 1.383", "O 5.259 5.475 6.323", "O 9.587 0.333 5.136", "O 1.927 10.207 9.320", "O 8.786 7.328 12.008", "O 6.873 4.800 10.216", "O 3.834 0.069 7.984", "O 12.251 4.957 4.980", "O 10.293 9.621 1.175", "O 1.908 2.614 9.419", "O 2.435 7.505 4.473", "O 7.259 2.574 12.024", "O 5.590 0.076 5.546", "O 8.187 6.195 5.298", "O 7.721 10.237 9.267", "O 2.202 3.998 3.383", "O 4.633 3.058 11.227", "O 0.778 12.316 10.882", "O 11.424 7.121 10.320", "O 4.921 9.773 9.636", "O 6.157 0.380 9.660", "O 5.509 7.036 8.720", "O 9.479 10.024 7.068", "O 10.550 6.939 6.995", "O 1.522 11.192 0.986", "O 2.444 5.305 6.387", "O 7.528 1.083 3.337", "O 11.390 3.681 1.403", "O 3.437 0.010 11.182", "O 11.206 1.820 10.678", "O 5.731 12.487 0.164", "O 10.602 11.968 2.919", "O 2.145 2.572 12.287", "O 0.908 0.467 8.023", "O 9.156 2.231 1.194", "O 7.050 9.863 12.053", "O 5.193 11.639 2.828", "O 0.700 1.573 5.259", "O 9.873 3.955 5.941", "O 1.162 6.808 8.431", "O 5.420 3.304 4.477", "O 2.953 0.942 1.688", "O 10.099 8.216 4.599", "O 11.412 6.951 0.749", "O 3.327 8.116 7.316", "O 5.604 2.888 8.250", "O 0.853 11.329 3.605", "O 2.236 10.911 6.376", "O 8.978 0.072 11.594", "O 0.051 8.815 2.687", "O 3.695 5.268 12.340", "O 4.058 10.162 12.396", "O 7.406 8.194 6.751", "O 11.499 12.477 0.458", "O 8.433 2.129 9.482", "O 10.280 11.916 9.095", "O 3.423 9.895 3.709", "O 5.329 9.975 6.720", "O 0.430 8.652 6.012", "O 5.862 7.183 11.607", "O 10.753 1.876 7.374", "O 4.508 5.588 3.114", "O 11.646 11.230 6.155", "O 7.596 2.520 6.274"], "greatest_shear_stress_from_being_held_cubic_GPa": 2.7}, "network_in_r²SCAN": {"percent_of_atoms_by_their_number_of_bonds": {"In": {"5": 32, "6": 68}, "Sc": {"5": 40, "6": 60}, "O": {"3": 22, "4": 78}}, "bonds'_quartiles_Å": {"In–O": [2.123, 2.177, 2.25], "Sc–O": [2.042, 2.116, 2.188]}, "percent_of_linked_polyhedra_that_share": {"a corner": 65, "an edge": 35, "a face": 0}, "radius_of_a_cell's_widest_void_to_the_nuclei_Å": 2.3, "Bragg_strength": 0.21, "percent_of_crystal-like_atoms": 7, "mean_Bader_charges_e": {"In": 1.93, "Sc": 2.1, "O": -1.3}}, "edge_states_in_HSE06": {"highest_filled": {"atoms_that_it_is_spread_over": 27, "percent_on": {"In": 7, "Sc": 1, "O": 93}}, "lowest_empty": {"atoms_that_it_is_spread_over": 127, "percent_on": {"In": 42, "Sc": 3, "O": 56}}}, "warnings_on_these_values": ["permittivities: soft_polar_mode", "DD-PBE0's ε∞: coarse_field_mesh"], "values": {"gap, in eV": {"r²SCAN": 1.65, "TASK": 2.54, "HSE06": 2.55, "HISS": 3.41, "DD-PBE0": 3.21, "DD-RSH-CAM": 3.87}, "valence edge against a reference at the O atoms, in eV": {"r²SCAN": -10.68, "TASK": -11.25, "HSE06": -11.35, "HISS": -12.38, "DD-PBE0": -11.74, "DD-RSH-CAM": -12.45}, "conduction edge against a reference at the O atoms, in eV": {"r²SCAN": -9.03, "TASK": -8.71, "HSE06": -8.81, "HISS": -8.96, "DD-PBE0": -8.53, "DD-RSH-CAM": -8.58}, "electron's effective mass, in m₀": {"r²SCAN": 0.259, "TASK": 0.311, "HSE06": 0.271}, "optical permittivity ε∞": {"r²SCAN": 4.5, "DD-PBE0": 4.1}, "ions' part of the static permittivity": {"r²SCAN": 18.5}, "density, in g/cm³": {"r²SCAN": 6.51}, "mean In–O bond, in Å": {"r²SCAN": 2.193}, "mean Sc–O bond, in Å": {"r²SCAN": 2.125}, "mean number of bonds of In": {"r²SCAN": 5.68}, "mean number of bonds of Sc": {"r²SCAN": 5.6}, "mean number of bonds of O": {"r²SCAN": 3.78}}, "ageing_in_r²SCAN": {"trials": 330, "distinct_lower_forms_found,_summed_over_their_rounds": 0, "lower_forms_taken": 0, "each_cell's_fall_in_energy_eV": [0.0], "like_trials_afterwards_at_random_sites": 24, "falls_of_over_0.04_eV_in_those": []}, "note_on_the_runs": "A run of the ageing, or of its test, holds up to about 50 relaxations, of which only the longest gives the steps and atoms below. A figure in a warning there is one run's.", "run_times": ["anneals by molecular dynamics, and relaxations with a learned potential, and not DFT, 3 runs (150 atoms): 81 to 878 s each on one shared H100.", "r²SCAN relaxation of the atoms and the volume, in our DFT code (150 atoms): 47 s on 16 vCPUs (AMD EPYC).", "rough r²SCAN relaxations that age the cell, in our DFT code, 110 runs (149 to 151 atoms): 182 to 2,342 s each on 8 vCPUs (AMD EPYC, Intel Xeon).", "permittivities by perturbation theory, in r²SCAN and then DD-PBE0, in our DFT code (150 atoms): 67 s on one H100.", "single points in r²SCAN, TASK, HSE06, HISS, DD-PBE0, DD-RSH-CAM, with the search for lower states, in our DFT code (150 atoms): 161 s on one H100.", "effective masses by perturbation theory, in r²SCAN, TASK and HSE06, in our DFT code (150 atoms): 20 s on one H100.", "r²SCAN relaxations that test the cell's ageing, in our DFT code (151 atoms): 2,262 s on 16 vCPUs (Intel Xeon)."]}